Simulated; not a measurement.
{"step": "Al(MeCp)Cl2* → Al(MeCp)Cl* + Cl*", "abbreviations": {"MeCp": "methylcyclopentadienyl, C6H7"}, "face": "D0₂₃-ZrAl₃(110)", "about": "Part of a network of reactions for the thermal atomic layer deposition of ZrAl3 on itself. The slab was cut from the crystal at rev-vdW-DF2's lattice (a = 4.007, c = 17.296 Å), and is 8.6 Å thick, with its lowest 57% of atoms held and Al outermost. In rev-vdW-DF2 it had the lowest surface energy of 26 endings of 5 low-index faces that aren't polar, each in its smallest cell, at chemical potentials midway between those of the film's equilibria with its two neighbouring solids. In rev-vdW-DF2's tests of this slab with Cl, CO and an adatom, a finer k-mesh than the energies' moved an energy of adsorption by up to 0.03 eV (1.9%), a wider cell (where the site was the same) by 0.01 eV (0.7%), and more held layers by 0.05 eV (3.6%), where the percentages are of those energies' mean size. The film is taken to be this form of the crystal, though it may grow in another, or be amorphous.", "method": "Plane-wave PAW DFT in our DFT code. rev-vdW-DF2 made the structures and vibrations, from starts that learned potentials proposed, and r²SCAN+rVV10, optB88-vdW and RPBE are single points on those structures. optB88-vdW is close kin to rev-vdW-DF2, so their agreement shows little, and RPBE has no dispersion, so it binds large fragments too weakly. A star marks what is adsorbed. Each fragment is alone in its cell on a clean face, where a film that grows is crowded and rough. Energies are electronic, with no zero-point energy unless they say so. The slab is Al66Zr18, with its lowest 48 atoms held, in a cell of 1.47 nm² by 25 Å, with a dipole correction. Its k-mesh is 2×2 shifted for structures and 3×3 shifted for energies, which are extrapolated from a Gaussian smearing of 0.2 eV. Each energy had a search for lower electronic states. rev-vdW-DF2's also tested for a magnet, and the other methods have spin only where it found one. Wavenumbers are with the slab held still, so by the reduced mass the stretch of a bond to one of its atoms is too low, by up to about half where that atom is much the lighter. Reactants and products are each at their lowest found, and apart, from runs that aren't among those timed here. Free molecules and solids were relaxed in rev-vdW-DF2 too, in cells and meshes of their own, and each method has one cutoff for them and the slab. Atoms count as bonded within 1.22 times the sum of their covalent radii plus 0.1 Å, and hollows of different stacking aren't told apart.", "search": "The learned potential PET-MAD began 18 scans and 40 guesses with the bonds half made, and refined the lowest, which it also tried at 24 other places. Another learned potential climbed from 32 copies of the lowest tops. DFT tried 4 of the lowest paths, and a lower one may exist. Moves between sites and conformers are taken to be faster than the step. One calculator jumped between all these structures, which is the likely cause of any warning on its trajectory's energy.", "known_errors": ["Against 15 barriers of small molecules on Ru, Rh, Ir and NiAl, derived from measurements (three are those of functionals that match molecular beams, one of them RPBE), the mean absolute error was 0.41 eV (46% of the mean size) in rev-vdW-DF2, 0.50 (55%) in r²SCAN+rVV10, 0.35 (39%) in optB88-vdW and 0.16 (18%) in RPBE. On average rev-vdW-DF2 put the 7 from the gas 0.56 eV (77%) too low, the 5 splittings on the surface 0.29 eV (31%) too low and the 3 recombinations 0.28 eV (22%) too high. In rev-vdW-DF2, 29 differences between them of over 0.2 eV (0.87 on average) were 58% off, and 86% had the right sign. So rev-vdW-DF2 missed our pass mark (0.2 eV and 25%, with differences under 50% off and 85% right in sign). RPBE met it. Trends between faces are barely tested. No measured case had a halogen, a precursor or a large ligand, or was on Mo or a silicide.", "In all 26 whole reactions that were checked against tabulated enthalpies (of metal halides, carbonyls and RuO₄), all four methods put the way from the gaseous precursor to the film too far uphill, by a mean 1.6 to 1.9 eV a molecule (47% to 57% of the mean size). Their spread doesn't show this error, and how it's shared among the steps is unknown.", "A random 162 steps were searched again on PET-MAD alone, about three times as hard and from another seed. In rev-vdW-DF2 its top was over 0.1 eV lower (about 14% of a typical barrier) in 24, and that much higher in 11. Only 10 of the lower ones were converged saddles that lead to the products, and those were at most 0.5 eV lower.", "As a test of the program alone, VASP made r²SCAN+rVV10 single points on the same structures for 1099 steps of smaller fragments without spin. Its barriers differed from our DFT code's by a mean 0.004 eV (0.6% of their mean size), and by at most 0.03."], "outcome": "The top is a saddle that was converged on DFT's forces, with a negative curvature along its mode. DFT relaxations from its two sides gave the structures before and after it. Those could stop at 0.05 eV/Å, so either may be a shelf and no true minimum.", "top_above_the_reactants_eV": {"rev-vdW-DF2": 0.07, "r²SCAN+rVV10": 0.1, "optB88-vdW": 0.07, "RPBE": 0.04, "range": "0.06 eV, of values near zero (0.03 eV without RPBE)"}, "top_above_the_free_molecule_eV": {"rev-vdW-DF2": -2.32, "r²SCAN+rVV10": -2.27, "optB88-vdW": -2.33, "RPBE": -0.96, "range": "1.37 eV, 70% of their mean size (0.06 eV without RPBE)", "signs": "agree"}, "reaction_energy_eV": {"rev-vdW-DF2": -0.01, "r²SCAN+rVV10": 0.0, "optB88-vdW": 0.02, "RPBE": -0.13, "range": "0.15 eV, of values near zero (0.03 eV without RPBE)", "signs": "too near zero to tell"}, "rates": {"about": "By transition-state theory, at kT/h over the highest in free energy of the top and the two sides, with no tunnelling, diffusion or count of equivalent paths. Where two fragments meet, a constant is per site, and is to be multiplied by both coverages. The adsorbate's atoms vibrate harmonically on a rigid slab, with imaginary modes and those under 50 cm⁻¹ raised to that, which understates the entropy of what is loosely bound.", "°C": [200, 300, 400], "forward": {"rev-vdW-DF2_zero_point_change_to_the_top_eV": -0.01, "rev-vdW-DF2_prefactor_over_the_top_at_300_°C_per_s": "4.7e+12", "log10_rate_constant_per_s": {"rev-vdW-DF2": [12.0, 12.2, 12.3], "r²SCAN+rVV10": [11.8, 11.9, 12.1], "optB88-vdW": [12.1, 12.2, 12.3], "RPBE": [12.3, 12.4, 12.4], "range": [0.5, 0.5, 0.3], "range_without_RPBE": [0.3, 0.3, 0.2]}}, "backward": {"rev-vdW-DF2_zero_point_change_to_the_top_eV": 0.0, "rev-vdW-DF2_prefactor_over_the_top_at_300_°C_per_s": "1.7e+12", "log10_rate_constant_per_s": {"rev-vdW-DF2": [11.4, 11.6, 11.7], "r²SCAN+rVV10": [11.2, 11.4, 11.5], "optB88-vdW": [11.7, 11.8, 11.9], "RPBE": [10.4, 10.7, 11.0], "range": [1.3, 1.1, 0.9], "range_without_RPBE": [0.5, 0.4, 0.4]}}, "from_the_gas": {"about": "Of an ideal gas that is trapped at every collision, and then either leaves or takes this step, on 15 sites a nm².", "collisions_per_site_and_s_at_10_Pa": [6100.0, 5500.0, 5100.0], "log10_chance_per_collision": {"rev-vdW-DF2": [0.0, 0.0, 0.0], "r²SCAN+rVV10": [0.0, 0.0, 0.0], "optB88-vdW": [0.0, 0.0, 0.0], "RPBE": [0.0, 0.0, 0.0], "range": [0.0, 0.0, 0.0], "range_without_RPBE": [0.0, 0.0, 0.0]}}}, "in_rev-vdW-DF2": {"apart": {"Al(MeCp)Cl2*": "Al to 2 Al and 1 Zr; Cl to 1 Al (×2)", "Al(MeCp)Cl*": "Al to 4 Al and 1 Zr; Cl to 1 Al", "Cl*": "Cl to 2 Al"}, "along_the_path": {"before": {"eV_against_the_top_on_the_structures_mesh": -0.07, "parting_Al1–Cl16_Å": 2.47, "bonded": "Al to 2 Al and 1 Zr; Cl to 1 Al (×2)"}, "top": {"eV_against_the_top_on_the_structures_mesh": 0.0, "parting_Al1–Cl16_Å": 3.22, "bonded": "Al to 4 Al and 1 Zr; Cl to 1 Al (×2)"}, "after": {"eV_against_the_top_on_the_structures_mesh": -0.1, "parting_Al1–Cl16_Å": 3.82, "bonded": "Al to 4 Al and 1 Zr; Cl to 1 Al; Cl to 2 Al"}}, "at_the_top": {"bonds_to_the_slab_Å": {"Al1–Zr(s)": [2.72], "Al1–Al(s)": [2.85, 2.94, 2.99, 3.14], "Cl15–Al(s)": [2.4], "Cl16–Al(s)": [2.26]}, "own_bonds_Å": {"C2–C6": 1.49, "C6–C7": 1.41, "C7–C9": 1.43, "Al1–C11": 2.49, "C9–C11": 1.4, "Al1–C13": 2.09, "C6–C13": 1.45, "C11–C13": 1.46, "Al1–Cl15": 2.38}, "bader_charge_e": -1.47, "bader_charges_e": {"Al1": 0.92, "C2": 0.02, "C6": -0.06, "C7": -0.18, "C9": -0.11, "C11": -0.16, "C13": -0.48, "Cl15": -0.87, "Cl16": -0.83}, "work_function_eV": {"clean": 4.21, "with_it": 4.1}, "d_band_centre_of_the_bonded_atoms_when_clean_eV": 1.24, "largest_move_of_a_slab_atom_Å": 0.12, "wavenumbers_cm-1": "40i 44 62 72 86 89 102 126 135 146 160 169 202 251 273 294 335 422 583 615 622 743 768 810 826 867 918 957 994 1008 1025 1070 1186 1216 1319 1360 1365 1403 1418 1435 1479 2930 2982 3006 3084 3099 3112 3126", "structure_Å": "Al1 0.00 0.00 1.29; C2 -1.09 -3.21 2.98; H3 -0.97 -4.26 2.66; H4 -1.33 -3.21 4.05; H5 -1.96 -2.78 2.45; C6 0.16 -2.43 2.73; C7 1.39 -2.92 2.26; H8 1.59 -3.96 2.00; C9 2.38 -1.89 2.36; H10 3.43 -2.01 2.12; C11 1.77 -0.74 2.87; H12 2.26 0.20 3.12; C13 0.35 -1.03 3.07; H14 -0.30 -0.49 3.75; Cl15 -0.16 2.11 2.36; Cl16 -3.08 -0.17 2.20; Zr(s) -0.15 -0.09 -1.43; Al(s) -0.68 2.46 0.04; Al(s) -2.65 0.44 0.07; Al(s) 2.48 -0.62 -0.26; Al(s) 0.44 -2.72 -0.22"}}, "notes": ["No barrier was sought between the gas and its adsorbed state."], "run_times": ["a search for a fragment's poses with the learned potential PET-MAD (100 atoms): 1,007 s on 16 vCPUs (Intel Xeon).", "a search for a step's saddles with the learned potential PET-MAD (100 atoms): 858 s on 16 vCPUs (Intel Xeon).", "rev-vdW-DF2 search for a saddle and its ends in our DFT code, with the learned potential PET-MAD choosing the steps, 2 runs (100 atoms): 284 to 480 s each on 16 vCPUs (AMD EPYC).", "rev-vdW-DF2 relaxation of a slab in our DFT code (84 atoms): 34 s on 16 vCPUs (Intel Xeon).", "rev-vdW-DF2 single point on a slab in our DFT code, with a search for lower electronic states, 3 runs (84 to 100 atoms): 63 to 494 s each on 16 vCPUs (AMD EPYC, Intel Xeon).", "r²SCAN+rVV10 single point on a slab in our DFT code, with a search for lower electronic states, 2 runs (84 to 100 atoms): 99 to 238 s each on 16 vCPUs (AMD EPYC, Intel Xeon).", "optB88-vdW single point on a slab in our DFT code, with a search for lower electronic states, 2 runs (84 to 100 atoms): 56 to 64 s each on 16 vCPUs (AMD EPYC, Intel Xeon).", "RPBE single point on a slab in our DFT code, with a search for lower electronic states, 2 runs (84 to 100 atoms): 31 to 81 s each on 16 vCPUs (AMD EPYC, Intel Xeon).", "searches for saddles and their ends with a learned potential, and not DFT (100 atoms): 33 s on one shared H100.", "rev-vdW-DF2 force constants of an adsorbate by finite differences in our DFT code, 3 runs (100 atoms): 534 to 878 s each on 16 vCPUs (AMD EPYC, Intel Xeon)."]}